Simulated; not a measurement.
{"formula": "CsLiI2", "space_group": "Cmc2_1", "property": "electric field gradients and quadrupole couplings", "method": {"name": "r²SCAN+rVV10", "program": "dft", "known_error": "In our tests on 74 crystals, 83 quadrupole couplings of various elements lay typically 10% from the measured ones, and within 25% four times in five, though small ones can be far off."}, "notes": ["The gradients are for atoms at rest. Vzz is the tensor's principal value of largest size. A coupling is the size of eQVzz/h, for the isotope's tabulated quadrupole moment Q (Stone, IAEA, INDC(NDS)-0833, 2021). A site's number counts its element's sites in the structure's order.", "Spin–orbit coupling is left out, which can move the gradients at and beside I. In our tests it moved some heavy elements' by next to nothing, and Bi's in Bi₂Se₃ by over half.", "The remaining notes are on the crystal's structure and ground state.", "The gap of a halide in r²SCAN+rVV10 is typically 25 to 35% too narrow, by our tests.", "With spin–orbit coupling a gap in r²SCAN+rVV10 is usually too narrow, so it needn't be nearer the real one than the gap without."], "caution": "Some of these results are doubtful; see the notes after them.", "values": {"sites": {"Cs1": {"Vzz_1e21_V_per_m2": -1.72, "asymmetry": 0.81, "isotope": "133Cs", "quadrupole_coupling_size_MHz": 0.143, "highest_NQR_line_MHz": 0.028}, "Cs2": {"Vzz_1e21_V_per_m2": -0.46, "asymmetry": 0.64, "isotope": "133Cs", "quadrupole_coupling_size_MHz": 0.038, "highest_NQR_line_MHz": 0.008}, "Li1": {"Vzz_1e21_V_per_m2": 0.038, "asymmetry": 0.58, "isotope": "7Li", "quadrupole_coupling_size_MHz": 0.036, "highest_NQR_line_MHz": 0.019}, "Li2": {"Vzz_1e21_V_per_m2": -0.031, "asymmetry": 0.5, "isotope": "7Li", "quadrupole_coupling_size_MHz": 0.03, "highest_NQR_line_MHz": 0.016}, "I1": {"Vzz_1e21_V_per_m2": -10.2, "asymmetry": 0.03, "Vzz_axis": "at 60° to its shortest bond (to Li)", "isotope": "127I", "quadrupole_coupling_size_MHz": 170, "highest_NQR_line_MHz": 50.9}, "I2": {"Vzz_1e21_V_per_m2": 12.0, "asymmetry": 0.66, "Vzz_axis": "along a", "isotope": "127I", "quadrupole_coupling_size_MHz": 200, "highest_NQR_line_MHz": 55.9}, "I3": {"Vzz_1e21_V_per_m2": -10.1, "asymmetry": 0.8, "Vzz_axis": "along a", "isotope": "127I", "quadrupole_coupling_size_MHz": 169, "highest_NQR_line_MHz": 46.1}, "I4": {"Vzz_1e21_V_per_m2": 5.78, "asymmetry": 0.9, "Vzz_axis": "at 16° to its shortest bond (to Li)", "isotope": "127I", "quadrupole_coupling_size_MHz": 96.2, "highest_NQR_line_MHz": 25.9}}}, "structure": {"cell": {"a": 4.597, "b": 20.407, "c": 13.454}, "sites": [["Cs", "4a", 0, 0.012, 0], ["Cs", "4a", 0, 0.1562, 0.2798], ["Li", "4a", 0, 0.2229, 0.9802], ["Li", "4a", 0, 0.3718, 0.2147], ["I", "4a", 0, 0.1898, 0.7828], ["I", "4a", 0, 0.3373, 0.549], ["I", "4a", 0, 0.3559, 0.0093], ["I", "4a", 0, 0.5018, 0.2578]], "relaxed_in": "r²SCAN+rVV10", "starting_structure": "a calculated one from the Materials Project"}, "ground_state": {"method": "r²SCAN+rVV10", "program": "dft", "energy_above_hull_meV_per_atom": 4, "magnetic_order": "none"}, "notes_on_the_results": {"notes": ["By Löwdin's projections, I1's p orbital along the axis of Vzz holds 1.89 electrons, and the two across it 1.85 each on average; I2's p orbital along the axis of Vzz holds 1.81 electrons, and the two across it 1.85 each on average; I3's p orbital along the axis of Vzz holds 1.86 electrons, and the two across it 1.83 each on average. These counts move charge from anions to cations, so they compare only between sites with like neighbours, and to about 0.03 electron. In our tests an imbalance of under 0.2 electron followed the gradient poorly.", "Where the asymmetry is near 1, Vzz's sign and axis say little."]}, "run_times": {"this_property": ["r²SCAN+rVV10 single point with electric field gradients (16 atoms, 81 k-points): 32 s on 16 vCPUs (Intel Xeon).", "r²SCAN+rVV10 single point (16 atoms, 81 k-points): 30 s on 16 vCPUs (Intel Xeon).", "Together these used 17 vCPU-minutes."]}}